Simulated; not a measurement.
{"formula": "La2TiNbN5", "space_group": "Cmc2_1", "property": "relaxed structure and formation energy", "method": {"name": "r²SCAN", "program": "dft", "known_error": "On compounds other than oxides and halides in our tests, it missed measured formation enthalpies by 0.06 eV per atom and volumes by 1.6% on average. Its competing phases and elements may have used one too. Put on one zero, their energies agreed within 0.13 meV per atom in nine of ten, but about one magnetic run in fifty ended in another state."}, "notes": ["A learned potential took the relaxation's first steps, and DFT finished it. No distortion of lower symmetry was looked for, except any that an order of spins or orbitals brings, so the crystal may be unstable against one.", "The hull is built from a list of measured and predicted phases of these elements, in the same method. Most of those were relaxed by a learned potential and then loosely by DFT, which in a few left the potential's cell as it was.", "In our tests the cohesive energies of 22 transition metals missed by 0.4 eV per atom on average, and a compound carries its elements' errors in proportion.", "A label such as La1 counts that element's sites, in the structure's order.", "Our list of phases has no other structure of this formula, so none was compared."], "caution": "Some of these results are doubtful; see the notes after them.", "values": {"formation_energy_eV_per_atom": -1.539, "energy_above_hull_meV_per_atom": 43, "cohesive_energy_eV_per_atom": 6.31, "band_gap_eV": 0.57, "gap_is_direct": false, "least_direct_gap_eV": 0.89, "density_g_per_cm3": 6.46, "volume_Å3_per_atom": 13.95, "magnetic_order": "none", "dimensions_of_bonding": 3, "is_polar": true, "nearest_neighbours_Å": {"Ti–N": 1.87, "Nb–N": 1.9, "La–N": 2.47}, "neighbours": {"La1": "8 N (6 at 2.47 to 2.67 and 2 at 3.02 Å), 3 La (2 at 3.36 and 1 at 3.60 Å), 4 Ti (2 at 3.43 and 2 at 3.66 Å) and 2 Nb at 3.46 Å", "La2": "8 N at 2.50 to 3.03 Å, 3 Nb (1 at 3.26 and 2 at 3.50 Å), 3 La (2 at 3.36 and 1 at 3.60 Å) and 2 Ti at 3.46 Å [1 more N at 3.65 Å]", "Ti": "5 N (4 at 1.87 to 2.02 and 1 at 2.73 Å), 2 Nb at 3.02 Å, 2 Ti at 3.36 Å and 6 La (2 at 3.43, 2 at 3.46 and 2 at 3.66 Å) [1 more N at 3.19 Å]", "Nb": "6 N (1 at 1.90 and 5 at 2.18 to 2.37 Å), 2 Ti at 3.02 Å, 5 La (1 at 3.26, 2 at 3.46 and 2 at 3.50 Å) and 2 Nb at 3.36 Å [NbN₆ octahedron, uneven bonds, angles 78 to 101°]", "N1": "2 Ti at 1.92 Å (122° apart), 1 Nb at 2.37 Å and 2 La at 2.67 and 3.03 Å", "N2": "2 Nb at 2.19 Å (100° apart) and 3 La (1 at 2.47 and 2 at 2.62 Å)", "N3": "1 Ti at 2.02 Å, 2 Nb at 2.18 Å and 3 La (1 at 2.71 and 2 at 3.02 Å)", "N4": "1 Nb at 1.90 Å, 4 La (2 at 2.65 and 2 at 2.71 Å) and 1 Ti at 2.73 Å", "N5": "1 Ti at 1.87 Å and 4 La (2 at 2.50 and 2 at 2.54 Å)"}, "lowest_mixture_of_other_formulas": [{"formula": "La3Nb2N6", "space_group": "I4/mmm", "share_of_atoms": 0.611, "formation_energy_eV_per_atom": -1.561, "structure_is_from": "the Materials Project"}, {"formula": "La3Ti2N6", "space_group": "I4/mmm", "share_of_atoms": 0.204, "formation_energy_eV_per_atom": -1.632, "structure_is_from": "Alexandria"}, {"formula": "Ti8N9", "space_group": "P-1", "share_of_atoms": 0.157, "formation_energy_eV_per_atom": -1.872, "structure_is_from": "our own calculations"}, {"formula": "N2", "space_group": "Pa-3", "share_of_atoms": 0.028, "formation_energy_eV_per_atom": -0.016, "structure_is_from": "the Materials Project"}], "energy_above_that_mixture_meV_per_atom": 43}, "structure": {"cell": {"a": 3.361, "b": 13.988, "c": 10.683}, "sites": [["La", "4a", 0, 0.1056, 0], ["La", "4a", 0, 0.1355, 0.3824], ["Ti", "4a", 0, 0.453, 0.2303], ["Nb", "4a", 0, 0.2195, 0.6668], ["N", "4a", 0, 0.0508, 0.6432], ["N", "4a", 0, 0.2804, 0.0354], ["N", "4a", 0, 0.3157, 0.2888], ["N", "4a", 0, 0.3547, 0.6842], ["N", "4a", 0, 0.4967, 0.8929]], "relaxed_in": "r²SCAN", "before_relaxation": {"source": "a calculated one from the Alexandria database", "space_group": "Cmc2_1", "cell": {"a": 3.394, "b": 13.646, "c": 10.811}, "sites": [["La", "4a", 0, 0.1046, 0], ["La", "4a", 0, 0.14, 0.3937], ["Ti", "4a", 0, 0.4659, 0.2269], ["Nb", "4a", 0, 0.2204, 0.6768], ["N", "4a", 0, 0.0535, 0.6425], ["N", "4a", 0, 0.278, 0.0363], ["N", "4a", 0, 0.3134, 0.289], ["N", "4a", 0, 0.3653, 0.6876], ["N", "4a", 0, 0.4969, 0.8951]]}}, "notes_on_the_results": {"notes": ["With a gap as narrow as this crystal's, r²SCAN can put the wrong valley lowest, as it does in Ge.", "Through its 8 N, La1 shares faces with 3 La, edges with 3 La, 4 Ti and 3 Nb, and corners with 4 La and 3 Nb. Through its 8 N, La2 shares faces with 3 La and 1 Nb, edges with 3 La, 2 Ti and 2 Nb, and corners with 4 La, 3 Ti and 2 Nb. Through its 5 N, Ti shares edges with 6 La and 2 Nb, and corners with 3 La, 2 Ti (Ti–N–Ti 122°) and 1 Nb. Through its 6 N, Nb shares a face with 1 La, edges with 5 La, 2 Ti and 2 Nb, and corners with 5 La and 1 Ti.", "The formation energy is relative to double hcp La, ω-Ti (lower in r²SCAN than its usual form), bcc Nb and N₂ molecules.", "No lower state came from starting with parallel or opposed spins.", "The band gap is indirect, from a point near k = (0.07, 0, 0) to the zone-boundary point k = (0, 1, 0). The least direct gap lies at a point near k = (0, 0.5, 0). Here k is in the reciprocal axes of the conventional cell.", "At its size, the gap in r²SCAN is typically 20 to 40% too narrow, by our tests, and can be under half the real one."]}, "run_times": {"relaxation_and_ground_state": ["The learned potential PET-MAD, first guess at the structure, which DFT may not use (18 atoms): 18 s on 4 vCPUs (AMD EPYC).", "r²SCAN single point, 4 runs (18 atoms): from 15 s (81 k-points, light settings) to 42 s (81 k-points, spin-polarised) on 4 vCPUs (AMD EPYC), summing to 2.2 min.", "r²SCAN single point (18 atoms, 81 k-points, spin-polarised, light settings): 14 s on 16 vCPUs (AMD EPYC).", "r²SCAN relaxation (18 atoms, 96 k-points, 11 steps): 27 s on 16 vCPUs (AMD EPYC).", "r²SCAN single point with band energies (18 atoms, 120 k-points, bands at 123 k-points): 26 s on 16 vCPUs (AMD EPYC).", "r²SCAN single point with band energies (18 atoms, 120 k-points, bands at 19 k-points): 29 s on 4 vCPUs (AMD EPYC).", "Together these used 30 vCPU-minutes."]}}